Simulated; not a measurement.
{"material": "amorphous Fe₆₄Co₁₈B₁₀Ta₈", "nominal_atomic_percent": {"B": 10.0, "Co": 18.0, "Fe": 64.0, "Ta": 8.0}, "how_its_cells_were_made": "The learned potential PET-OMat-S 1.0 cooled 4 melts of about 100 atoms (starting temperature 3900 to 4400 K) at 110 to 120 K/ps, with its pressure corrected to DFT's, to 45% of their starting temperature, and then to 300 K in a few ps. VASP, in r²SCAN at one k-point, with collinear spin from a ferromagnetic start, then relaxed each glass's atoms and volume at 0 K. So fast a quench leaves more disorder than a real glass has, and the composition may really crystallise or unmix.", "cell": "Number 4 of 4. One cell's values scatter about the glass's.", "atoms_in_the_cell": {"B": 10, "Co": 18, "Fe": 64, "Ta": 8}, "structure": {"method": "A learned potential's quench, relaxed in r²SCAN by VASP.", "cubic_cell_side_angstrom": 10.521, "positions_angstrom": {"B": [[5.16, 6.26, 6.49], [5.81, 3.64, 0.54], [8.21, 0.72, 10.42], [3.63, 0.22, 3.09], [4.66, 9.68, 8.61], [1.91, 5.82, 6.59], [7.36, 1.85, 2.53], [9.39, 2.06, 6.44], [9.29, 5.05, 4.42], [1.74, 0.16, 9.24]], "Co": [[7.69, 9.11, 5.75], [1.55, 3.62, 1.33], [9.64, 0.22, 4.56], [9.59, 2.43, 0.16], [0.81, 5.88, 4.91], [7.73, 4.16, 9.77], [5.34, 1.24, 7.32], [3.59, 0.97, 9.12], [1.75, 0.67, 0.83], [5.48, 10.35, 5.39], [2.49, 5.89, 2.63], [10.33, 8.48, 5.35], [4.01, 7.57, 2.99], [5.26, 5.78, 3.15], [0.74, 9.22, 8.01], [6.95, 2.07, 0.62], [3.03, 9.17, 9.92], [0.18, 6.71, 7.14]], "Fe": [[6.24, 5.17, 7.97], [4.18, 6.98, 0.71], [4.77, 8.44, 6.6], [5.28, 1.52, 2.88], [6.0, 0.5, 9.67], [10.04, 7.12, 9.5], [2.21, 7.87, 6.34], [0.24, 9.07, 2.49], [2.95, 2.13, 2.5], [6.47, 7.62, 1.86], [8.95, 8.17, 7.59], [9.7, 3.09, 8.4], [1.33, 10.17, 5.68], [3.33, 3.17, 8.28], [4.3, 0.3, 1.01], [6.48, 5.44, 1.1], [3.54, 6.09, 5.12], [10.38, 4.69, 10.27], [3.56, 5.59, 7.66], [4.11, 4.31, 1.74], [7.85, 5.8, 3.13], [6.92, 7.17, 6.97], [7.92, 1.5, 8.58], [0.62, 9.16, 0.0], [7.53, 3.22, 7.01], [5.54, 8.85, 10.47], [2.74, 9.1, 1.81], [10.11, 4.08, 6.14], [5.8, 2.89, 8.95], [10.22, 0.63, 9.44], [3.08, 10.05, 7.32], [1.99, 7.27, 8.87], [0.68, 2.08, 4.95], [10.37, 4.56, 2.73], [0.98, 6.9, 1.05], [4.29, 3.83, 4.18], [1.73, 7.89, 3.9], [6.36, 3.67, 2.85], [3.95, 2.6, 0.2], [4.85, 3.8, 6.56], [1.04, 4.62, 8.11], [2.33, 3.84, 6.11], [7.56, 0.91, 6.19], [1.43, 2.53, 9.8], [6.05, 2.33, 5.05], [7.3, 0.37, 3.86], [9.0, 8.3, 0.99], [5.33, 9.47, 3.01], [8.83, 6.74, 5.46], [6.93, 10.2, 1.41], [1.58, 0.25, 3.4], [4.68, 7.39, 8.7], [8.79, 5.46, 7.95], [4.96, 5.03, 9.84], [9.52, 10.5, 7.06], [10.12, 6.85, 3.14], [3.47, 9.32, 4.63], [0.33, 2.23, 2.66], [1.91, 3.94, 3.81], [6.66, 9.41, 7.94], [8.87, 6.0, 1.02], [6.04, 7.54, 4.62], [8.41, 3.66, 1.68], [8.53, 9.48, 9.52]], "Ta": [[9.27, 0.54, 1.92], [1.21, 1.73, 7.4], [6.85, 4.98, 5.31], [2.52, 5.08, 10.16], [3.41, 1.52, 5.26], [8.25, 8.61, 3.43], [8.64, 2.75, 4.25], [7.23, 7.07, 9.64]]}}, "density": {"method": "The volume that VASP's r²SCAN gave after the learned potential's quench.", "known_error": "Against 31 measured amorphous metals it was 3% high on average, and its root-mean-square error in a change was 9%.", "g_per_cm3": 8.83}}